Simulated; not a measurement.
{"material": "amorphous Hf₈₆Ti₁₄ oxide", "nominal_atomic_percent": {"Hf": 28.67, "O": 66.67, "Ti": 4.67}, "how_its_cells_were_made": "The learned potential PET-MAD-S 1.6 cooled 6 melts of about 100 atoms (starting temperature 4100 to 4400 K) at 90 to 97 K/ps, with its pressure corrected to DFT's, to 45% of their starting temperature, and then to 300 K in a few ps. VASP, in r²SCAN+rVV10 without spin, then relaxed each glass's atoms and volume at 0 K. Springs kept the hot anions from pairing. So fast a quench leaves more disorder than a real glass has, and the composition may really crystallise or unmix.", "cell": "Number 3 of 6. One cell's values scatter about the glass's.", "atoms_in_the_cell": {"Hf": 28, "O": 66, "Ti": 5}, "structure": {"method": "A learned potential's quench, last relaxed in r²SCAN+rVV10 by our DFT code.", "cubic_cell_side_angstrom": 10.515, "positions_angstrom": {"Hf": [[6.65, 9.14, 3.97], [0.72, 7.5, 10.29], [4.19, 1.79, 9.86], [4.34, 7.24, 1.51], [6.34, 9.83, 10.05], [7.96, 6.98, 1.89], [9.93, 4.52, 0.24], [1.32, 5.55, 6.34], [4.52, 4.15, 2.55], [2.28, 9.61, 3.89], [6.54, 1.65, 6.96], [7.48, 2.28, 3.32], [4.6, 1.07, 2.54], [6.7, 4.44, 0.08], [1.33, 2.51, 7.86], [9.6, 8.02, 4.56], [3.79, 7.33, 8.87], [1.36, 5.25, 2.9], [8.94, 3.62, 7.54], [6.64, 5.43, 5.53], [3.03, 2.35, 5.06], [8.34, 6.96, 8.83], [4.42, 4.3, 7.78], [9.69, 9.86, 1.71], [1.6, 1.98, 1.88], [9.93, 1.29, 4.84], [3.89, 10.4, 6.75], [0.59, 9.09, 7.21]], "O": [[10.09, 6.38, 3.37], [4.69, 8.6, 7.56], [3.58, 8.18, 3.24], [4.55, 2.01, 6.69], [3.02, 3.2, 8.81], [2.79, 7.21, 0.13], [2.64, 6.08, 7.78], [5.0, 5.74, 9.03], [5.52, 7.93, 5.17], [0.45, 9.02, 3.27], [5.48, 5.51, 1.28], [0.44, 4.55, 4.72], [2.81, 0.2, 2.22], [4.69, 5.68, 6.24], [6.18, 3.04, 1.81], [8.14, 1.85, 8.31], [8.16, 10.46, 0.26], [2.54, 3.5, 3.39], [3.68, 2.6, 1.35], [5.95, 10.31, 6.14], [4.83, 2.64, 3.95], [10.38, 1.15, 0.98], [7.87, 6.53, 4.15], [3.17, 5.66, 2.15], [2.32, 6.27, 4.64], [1.94, 8.61, 8.73], [2.15, 1.18, 6.51], [7.19, 6.75, 7.11], [7.28, 6.73, 10.47], [8.43, 5.04, 1.52], [3.32, 0.26, 8.72], [5.77, 0.66, 8.71], [8.94, 0.66, 3.17], [3.81, 0.37, 4.56], [2.6, 3.81, 6.37], [2.13, 1.48, 10.44], [7.29, 8.83, 8.52], [5.0, 8.35, 10.36], [5.14, 0.49, 0.69], [7.91, 8.81, 5.54], [6.16, 8.03, 2.29], [10.13, 6.04, 9.4], [8.41, 8.75, 2.99], [2.44, 9.1, 5.93], [5.14, 5.67, 3.86], [0.66, 5.99, 1.1], [9.89, 8.34, 8.6], [10.21, 9.93, 5.61], [5.52, 3.26, 9.44], [0.51, 0.41, 8.47], [8.13, 4.74, 9.08], [0.17, 7.31, 6.18], [0.65, 3.68, 1.64], [6.48, 3.79, 6.91], [10.32, 2.89, 9.39], [8.72, 4.92, 6.01], [10.19, 2.26, 6.57], [6.36, 0.43, 3.21], [7.8, 1.71, 5.37], [0.34, 4.37, 7.59], [1.28, 1.29, 3.93], [0.94, 9.39, 0.56], [7.22, 4.1, 4.12], [9.36, 3.03, 3.57], [9.39, 7.97, 0.83], [8.28, 2.87, 0.4]], "Ti": [[6.5, 8.54, 6.87], [4.07, 6.76, 4.79], [9.14, 4.81, 4.18], [9.06, 1.57, 10.05], [1.71, 10.38, 9.7]]}}, "density": {"method": "The volume that VASP's r²SCAN+rVV10 gave after the learned potential's quench.", "known_error": "It was 4% from the measured density (root mean square) in 45 oxide glasses and dense films.", "g_per_cm3": 8.99}, "thermal_conductivity": {"method": "Calculated by the harmonic theory of Allen and Feldman, in r²SCAN+rVV10 without spin, by our plane-wave PAW DFT code. That relaxed the cell's atoms again at its volume, to 0.003 eV/Å, and found its force constants by perturbation theory, at 500 eV and Γ. They were interpolated to 4×4×4 wavevectors, with the long-ranged forces of the Born charges. A mode's diffusivity sums its couplings to the others by the heat flux, and we gave that sum's delta function a Gaussian's standard deviation of 1.2 meV, which is four spacings of the lower half of the modes. The modes have Bose–Einstein statistics, and the structure is frozen at every temperature. Anharmonicity, the long free paths of sound waves, any electrons' heat and a film's interfaces are left out.", "known_error": "It usually reads low, and it failed its check on films. For about 55 bulk oxide glasses at room temperature, it gave a median 0.8 of the measured value, and 0.65 to 1.1 for eight in ten. About a quarter of those were measured as diffusivities, which we multiplied by our own heat capacities. For 19 oxide and nitride films the median was 0.8 too, but that range was 0.5 to 1.6, and it predicted the changes between one laboratory's films no better than assuming none. In–Zn and In–Ga–Zn oxides read 0.45 to 0.75, and no oxide of Hf or Zr could be checked. Other temperatures are nearly unchecked, and the cold values can be much lower still, as Si₃N₄'s was at 100 K.", "at_300_k_w_per_m_k": 0.91, "along_x_y_and_z_at_300_k_w_per_m_k": [0.949, 0.876, 0.905], "by_temperature_w_per_m_k": {"100 K": 0.429, "150 K": 0.604, "200 K": 0.739, "250 K": 0.838, "300 K": 0.91, "400 K": 1.0, "500 K": 1.05, "600 K": 1.08}}, "dielectric_response": {"method": "Perturbation theory in r²SCAN+rVV10 by our DFT code, on a shifted 2×2×2 mesh, with the ions' part from the harmonic modes at Γ. One soft mode can dominate that part in a cell.", "known_error": "These weren't themselves checked against measurements. In 356 oxide cells both constants were a median 2% above those of a method in VASP, whose static constant erred by about 25% against measured oxides. That one was 1.6 to 1.8 times too high for five of nine films with much La or Zr, and only 0.4 to 0.6 of the four highest measured constants, those of Nb₂O₅, SrTa₂O₆, LaLuO₃ and a bismuth borate.", "electronic_dielectric_constant": 4.7, "static_dielectric_constant": 23.4, "mean_born_charges_e": {"Hf": 5.14, "O": -2.55, "Ti": 4.81}}, "run_times": ["r²SCAN+rVV10 relaxation, perturbation theory with a field and Allen–Feldman sums in our DFT code (99 atoms): 769 s on 16 vCPUs (AMD EPYC)."]}